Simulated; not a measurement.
{"formula": "Fe2Ru4GaAl", "space_group": "P4/mmm", "property": "Bader charges", "method": {"name": "r²SCAN, with Bader's analysis of the density", "program": "our DFT code", "known_error": "In our tests on over 100 crystals, our DFT code's and VASP's mean charges of an element differed by 0.01 e in the median, and by about 0.3 e at most, in perchlorates, where our DFT code's match a calculation with all the electrons."}, "notes": ["A Bader charge is not an oxidation state: in a salt it's usually smaller, and in an alloy it also counts how the atoms share the space.", "Our own script averages the atoms' charges, and gives any maximum of the density on a bond between two like atoms of a non-metal or metalloid to those atoms.", "Electrons between the atoms, as in an electride, count as an atom's unless the density has a maximum there.", "The remaining notes are on the crystal's structure and ground state.", "r²SCAN can give a metal moments that are too large, or that the real one lacks, and can choose the wrong order."], "caution": "The crystal's structure or ground state is in some doubt; see the notes after the results.", "values": {"mean_charges_e": {"Fe": 0.6, "Ru": -0.91, "Ga": 0.41, "Al": 2.01}, "mean_basin_volumes_Å3": {"Fe": 10.0, "Ru": 17.3, "Ga": 11.0, "Al": 5.1}}, "structure": {"cell": {"a": 4.204, "c": 5.948}, "sites": [["Fe", "1a", 0, 0, 0], ["Fe", "1d", 0.5, 0.5, 0.5], ["Ru", "4i", 0, 0.5, 0.249], ["Ga", "1b", 0, 0, 0.5], ["Al", "1c", 0.5, 0.5, 0]], "relaxed_in": "r²SCAN", "starting_structure": "a calculated one from the Open Quantum Materials Database"}, "ground_state": {"method": "r²SCAN", "program": "our DFT code", "energy_above_hull_meV_per_atom": 0, "magnetic_order": "antiferromagnetic"}, "notes_on_the_results": {"notes": ["The remaining notes are on the crystal's structure and ground state.", "In its magnetic order, a distortion strains the crystal by up to 0.2%, which is averaged out in the structure that is given."]}, "run_times": {"this_property": ["Our DFT code, r²SCAN single point with Bader charges (16 atoms, 420 k-points, spin-polarised): 51 s on 16 vCPUs (AMD EPYC)."]}}